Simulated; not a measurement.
{"formula": "Ba3Sc2Cr2As2O5", "space_group": "I4/mmm", "property": "surface energy and work function", "of": {"face": "(0 0 1)", "terminations": ["As, with 2 Cr at 1.49 Å beneath it as cut", "Ba, with 2 O at 1.71 Å beneath it as cut"]}, "method": {"name": "r²SCAN on a slab", "program": "dft", "known_error": "In our r²SCAN tests on four faces of Fe and Ni, work functions were 0.25 to 1.0 eV too low, and Fe's mean surface energy matched measurement; other magnets' are untested."}, "notes": ["Those differ slightly, which adds to the error of any difference between the runs, and can by itself fail a check.", "The slab was started in the crystal's magnetic order, and no other was tried at the face.", "The surface stress is rough: in our test on one face of a metal, it went from 0.8 to 1.9 N/m with the mesh and the thickness.", "The moments are sizes, for each element's outermost atoms, however deep those lie. Each is within a sphere whose radius is about 0.4 of its atom's shortest bond, so a change in that bond at the face changes the value by that alone.", "The cut breaks 23.1 Ba–As (3.45 Å) bonds per nm², for the two new faces together.", "The slab's two sides differ, so its energy and stress are their means, and any pair of numbers is in the order of the terminations.", "The slab is bare and stoichiometric. A learned potential (PET-OMat) chose its cut and starting positions, from which r²SCAN relaxed it, with its middle held. A reconstruction may have been missed, and no other thickness was tried.", "The remaining notes are on the crystal's structure and ground state.", "Without a U, r²SCAN can turn an insulating oxide or halide with moments into a metal.", "r²SCAN can give a metal moments that are too large, or that the real one lacks, and can choose the wrong order."], "structure": {"cell": {"a": 4.157, "c": 29.087}, "sites": [["Ba", "2a", 0, 0, 0], ["Ba", "4e", 0, 0, 0.1365], ["Sc", "4e", 0, 0, 0.4319], ["Cr", "4d", 0, 0.5, 0.25], ["As", "4e", 0, 0, 0.3014], ["O", "2b", 0, 0, 0.5], ["O", "8g", 0, 0.5, 0.0777]], "relaxed_in": "r²SCAN", "starting_structure": "a calculated one from the Open Quantum Materials Database", "slab": {"atoms": 14, "thickness_A": 14.5, "surface_cell": {"a": 4.16, "b": 4.16, "gamma": 90.0}}}, "values": {"mean_surface_energy_J_per_m2": 1.15, "work_function_eV": [5.16, 2.57], "mean_tensile_surface_stress_averaged_over_directions_N_per_m": -0.8, "outer_atoms_move_out_from_slab_middle_A": [{"As": -0.37}, {"Ba": -0.02}], "moment_within_spheres_of_topmost_atoms_μB": [{"Cr": 2.89}, {"Cr": 2.89}], "their_moment_within_spheres_in_the_crystal_μB": [{"Cr": 3.19}, {"Cr": 3.19}]}, "ground_state": {"method": "r²SCAN", "program": "dft", "energy_above_hull_meV_per_atom": 0, "magnetic_order": "antiferromagnetic"}, "notes_on_the_results": {"notes": ["Another cut of this face gives 0.98 J/m², as the mean of its two sides."]}, "run_times": {"this_property": ["The learned potential PET-OMat, first guess at the structure, which DFT may not use (14 atoms): 7 s on 4 vCPUs (Intel Xeon).", "The learned potential PET-OMat, screening and relaxations of candidate slabs, 5 runs: from 71 s (at most 96 atoms, 1 face) to 2.4 min (at most 96 atoms, 12 faces) on 16 vCPUs, summing to 7.9 min.", "r²SCAN relaxation in a fixed cell, 4 runs (spin-polarised, cell with vacuum): from 43 s (14 atoms, 81 k-points, 6 steps) to 17 min (84 atoms, 15 k-points, 10 steps) on 16 vCPUs (AMD EPYC), summing to 27 min.", "r²SCAN single point, 9 runs (spin-polarised): from 57 s (14 atoms, 169 k-points, cell with vacuum) to 12 min (84 atoms, 28 k-points, cell with vacuum) on 16 vCPUs (AMD EPYC), summing to 43 min.", "r²SCAN relaxation in a fixed cell (28 atoms, 49 k-points, spin-polarised, cell with vacuum, 6 steps): 17 min on 16 vCPUs (AMD EPYC).", "r²SCAN single point (28 atoms, 100 k-points, spin-polarised, cell with vacuum): 10 min on 16 vCPUs (AMD EPYC).", "Together these used 28 vCPU-hours.", "These runs were for 5 cuts of its faces together."]}}